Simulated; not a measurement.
{"material": "amorphous GeO₂ on InP", "family": "amorphous insulators on silicon, germanium and other cubic channels", "design": {"channel": "InP", "host": "Ge", "guest": null, "share": 0.2, "nitrogen": 0}, "what": "one periodic stack of amorphous GeO₂ and InP(001), with two interfaces", "formula": "In48Ge53O118P40", "method": "A stack is periodic, with two abrupt interfaces on InP(001), and has no native oxide, interlayer, hydrogen or fixed charge. Both of the channel's faces end in In. The insulator has just enough extra anions to take the electrons of the faces' cut bonds. The insulator was melted and quenched between the faces by the learned potential PET-MAD, with every mass set to 25 u, under restraints that keep the channel whole, its back bonds free of anions, the anions apart and the film unpolarised. Then r²SCAN relaxed it for up to about eight steps at one k-point, with the channel's inner planes held, and lined up the two sides by the potentials at their atoms. The insulator's edges are medians over 6 cells of the glass alone, which PET-MAD quenched and r²SCAN relaxed. They are from PBE0 with 1/ε∞ of exact exchange, in one snapshot of PET-MAD's zero-point and 300 K vibrations. The channel's edges are HSE06's at r²SCAN's lattice, with the valence edge raised as spin–orbit coupling raises r²SCAN's. The code is our DFT code, but for the channel's lattice and spin–orbit shift and the glass's ε∞, which are VASP's.", "check_against_measurements": {"summary": "This method failed its check, against internal photoemission from one group on 12 channels and photoemission from seven groups on silicon. Between channels, a change in the insulator's conduction edge over the channel's valence edge was 0.68 eV off (root mean square), where 0.5 was allowed and predicting no change gives 0.70. A change of insulator was 0.69 eV off for electrons, against 0.64, and 0.87 for holes, against 0.92. Without silica, both were about twice as far off as predicting no change. Against internal photoemission, the conduction edges of insulators other than silica lay 0.5 eV too low on silicon, on average, and 0.5 eV too high on germanium. Barriers for holes were 0.7 eV too high on average, and Al₂O₃'s and HfO₂'s on silicon 0.9 to 2.3 eV too high. Nine of the alloy channels weren't compared, SiGe among them. The channel's gap, which the barrier for electrons subtracts, is unchecked, as are the density, the permittivity and the bonds.", "properties": {}}, "caveats": ["The potential feels no long-range field, and it sets where the ions near the interface end up, and so the interface's dipole. Melting eight pairs again in r²SCAN moved their mean barriers by up to 0.7 eV, and the standard errors leave that out.", "A stack has a gap if r²SCAN gives it over 0.3 eV at its one k-point. The others are averaged in, and the mean is unsound if they are the majority.", "By our own rule, a cell is partly crystallised if its cations' strongest Bragg peak is over half a perfect crystal's. Glassy ones have 0.15 to 0.4 of it, and some lie between.", "The hybrid's gaps of these glasses can miss those of real films by about 2 eV either way. Silica's is 9.9 eV against a measured 8.9 (Afanas'ev and Stesmans, 2000)."], "this_stack": {"electron_barrier_ev": 2.277, "hole_barrier_ev": 3.039, "r2scan_gap_at_one_k_point_ev": 0.164}, "mean_of_all_stacks": {"electron_barrier_ev": 1.471, "hole_barrier_ev": 3.845, "percent_with_a_gap": 70.0}, "partly_crystallised": false, "strongest_bragg_peak_of_the_cations": 0.149, "mean_atom_of_the_channel_faces": {"bonds_to_insulator_anions": 2.688, "bonds_to_insulator_cations": 0.125, "bonds_along_the_face": 0.0, "share_with_under_four_bonds": 0.0}, "largest_force_left_ev_angstrom": 0.124, "quench_ps": 14.1, "structure_from_learned_potential": {"lattice_angstrom": [[11.81, 0.0, 0.0], [0.0, 11.81, 0.0], [0.0, 0.0, 34.156]], "sites_fractional": [["In", 0.0226, 0.0058, 0.437], ["In", 0.2432, 0.219, 0.4387], ["In", 0.9832, 0.4946, 0.4172], ["In", 0.2528, 0.7325, 0.4349], ["In", 0.4637, 0.9639, 0.4331], ["In", 0.7474, 0.2523, 0.428], ["In", 0.5123, 0.5001, 0.4463], ["In", 0.7849, 0.7806, 0.4327], ["P", 0.1353, 0.3681, 0.3911], ["P", 0.3674, 0.111, 0.3877], ["P", 0.131, 0.8703, 0.3908], ["P", 0.3846, 0.6194, 0.3913], ["P", 0.6099, 0.3764, 0.3906], ["P", 0.8786, 0.1184, 0.3908], ["P", 0.6259, 0.8773, 0.3926], ["P", 0.8673, 0.64, 0.3837], ["In", 0.0009, 0.2483, 0.3474], ["In", 0.2443, 0.9936, 0.3448], ["In", 0.0069, 0.7575, 0.3449], ["In", 0.2548, 0.502, 0.3477], ["In", 0.4929, 0.2445, 0.3474], ["In", 0.7488, 0.0023, 0.3469], ["In", 0.5004, 0.7491, 0.3477], ["In", 0.7399, 0.4956, 0.3465], ["P", 0.125, 0.125, 0.3025], ["P", 0.375, 0.375, 0.3025], ["P", 0.125, 0.625, 0.3025], ["P", 0.375, 0.875, 0.3025], ["P", 0.625, 0.125, 0.3025], ["P", 0.875, 0.375, 0.3025], ["P", 0.625, 0.625, 0.3025], ["P", 0.875, 0.875, 0.3025], ["In", 0.0, 0.0, 0.2593], ["In", 0.25, 0.25, 0.2593], ["In", 0.0, 0.5, 0.2593], ["In", 0.25, 0.75, 0.2593], ["In", 0.5, 0.0, 0.2593], ["In", 0.75, 0.25, 0.2593], ["In", 0.5, 0.5, 0.2593], ["In", 0.75, 0.75, 0.2593], ["P", 0.125, 0.375, 0.2161], ["P", 0.375, 0.125, 0.2161], ["P", 0.125, 0.875, 0.2161], ["P", 0.375, 0.625, 0.2161], ["P", 0.625, 0.375, 0.2161], ["P", 0.875, 0.125, 0.2161], ["P", 0.625, 0.875, 0.2161], ["P", 0.875, 0.625, 0.2161], ["In", 0.0, 0.25, 0.1729], ["In", 0.25, 0.0, 0.1729], ["In", 0.0, 0.75, 0.1729], ["In", 0.25, 0.5, 0.1729], ["In", 0.5, 0.25, 0.1729], ["In", 0.75, 0.0, 0.1729], ["In", 0.5, 0.75, 0.1729], ["In", 0.75, 0.5, 0.1729], ["P", 0.125, 0.125, 0.1297], ["P", 0.375, 0.375, 0.1297], ["P", 0.125, 0.625, 0.1297], ["P", 0.375, 0.875, 0.1297], ["P", 0.625, 0.125, 0.1297], ["P", 0.875, 0.375, 0.1297], ["P", 0.625, 0.625, 0.1297], ["P", 0.875, 0.875, 0.1297], ["In", 0.0101, 0.9916, 0.0858], ["In", 0.2536, 0.2458, 0.0897], ["In", 0.0008, 0.4993, 0.0873], ["In", 0.2545, 0.7506, 0.0833], ["In", 0.5099, 0.9891, 0.0888], ["In", 0.7544, 0.2501, 0.0837], ["In", 0.5054, 0.5014, 0.0843], ["In", 0.7607, 0.7401, 0.0852], ["P", 0.1326, 0.3736, 0.049], ["P", 0.3768, 0.1144, 0.0517], ["P", 0.134, 0.877, 0.0387], ["P", 0.3859, 0.6286, 0.0389], ["P", 0.6297, 0.3776, 0.0397], ["P", 0.8958, 0.1273, 0.0438], ["P", 0.6251, 0.8604, 0.0461], ["P", 0.8969, 0.6247, 0.0399], ["In", 0.0285, 0.2558, 0.9998], ["In", 0.2525, 0.027, 0.9983], ["In", 0.037, 0.7307, 0.9901], ["In", 0.264, 0.4812, 0.0039], ["In", 0.4935, 0.2307, 0.0061], ["In", 0.7647, 0.9854, 0.0137], ["In", 0.5029, 0.7551, 0.9902], ["In", 0.7563, 0.5137, 0.999], ["O", 0.77, 0.5357, 0.9358], ["Ge", 0.5832, 0.6976, 0.8424], ["O", 0.0217, 0.3488, 0.4982], ["O", 0.2045, 0.5989, 0.5948], ["O", 0.5428, 0.8276, 0.5179], ["Ge", 0.8746, 0.2733, 0.9209], ["O", 0.4458, 0.0425, 0.4853], ["Ge", 0.5611, 0.1893, 0.5728], ["Ge", 0.6193, 0.7206, 0.7541], ["Ge", 0.9879, 0.9213, 0.8074], ["Ge", 0.8344, 0.8756, 0.9363], ["Ge", 0.1617, 0.5582, 0.6977], ["O", 0.6543, 0.6557, 0.9812], ["Ge", 0.7615, 0.6837, 0.6696], ["Ge", 0.1911, 0.8807, 0.9158], ["O", 0.0449, 0.5147, 0.7251], ["O", 0.7431, 0.3088, 0.7351], ["O", 0.6422, 0.6207, 0.5407], ["O", 0.8819, 0.8462, 0.9835], ["Ge", 0.3949, 0.8356, 0.5178], ["O", 0.5745, 0.8418, 0.8523], ["Ge", 0.096, 0.2965, 0.5382], ["Ge", 0.0054, 0.5041, 0.7736], ["O", 0.985, 0.5521, 0.6239], ["O", 0.2329, 0.2952, 0.5148], ["O", 0.5639, 0.0426, 0.5787], ["O", 0.1458, 0.0213, 0.6043], ["Ge", 0.3822, 0.6759, 0.7261], ["O", 0.7618, 0.7822, 0.4927], ["Ge", 0.4076, 0.7465, 0.6342], ["Ge", 0.8985, 0.4684, 0.6536], ["O", 0.1401, 0.0125, 0.899], ["O", 0.6055, 0.4348, 0.5801], ["O", 0.7821, 0.4133, 0.6288], ["O", 0.4409, 0.6962, 0.6798], ["O", 0.8535, 0.593, 0.8598], ["O", 0.429, 0.6356, 0.6017], ["Ge", 0.4478, 0.9666, 0.5958], ["O", 0.9078, 0.8938, 0.4631], ["O", 0.6415, 0.1423, 0.9913], ["O", 0.5749, 0.861, 0.7605], ["O", 0.0385, 0.7822, 0.6075], ["O", 0.9205, 0.9952, 0.6053], ["O", 0.9873, 0.0461, 0.8359], ["O", 0.9969, 0.5658, 0.9335], ["O", 0.2327, 0.0753, 0.692], ["O", 0.1771, 0.5181, 0.5179], ["Ge", 0.4374, 0.0022, 0.9317], ["Ge", 0.031, 0.0357, 0.5719], ["O", 0.0858, 0.8153, 0.9413], ["Ge", 0.3282, 0.6023, 0.5663], ["O", 0.403, 0.2742, 0.4591], ["Ge", 0.2795, 0.263, 0.9485], ["Ge", 0.4232, 0.586, 0.8957], ["Ge", 0.1485, 0.5283, 0.9268], ["O", 0.0053, 0.9532, 0.5296], ["O", 0.2834, 0.5893, 0.9116], ["O", 0.7289, 0.2686, 0.8173], ["O", 0.5608, 0.4246, 0.6633], ["O", 0.6445, 0.6122, 0.8784], ["Ge", 0.6579, 0.474, 0.534], ["O", 0.0261, 0.1135, 0.7057], ["Ge", 0.5245, 0.2822, 0.6611], ["O", 0.2767, 0.8168, 0.6308], ["Ge", 0.4389, 0.9156, 0.7547], ["O", 0.4034, 0.2347, 0.6857], ["O", 0.7097, 0.7314, 0.7146], ["Ge", 0.135, 0.8022, 0.6457], ["O", 0.6008, 0.6569, 0.4574], ["O", 0.4686, 0.4427, 0.8977], ["O", 0.8806, 0.8266, 0.8226], ["O", 0.9565, 0.9583, 0.7599], ["Ge", 0.889, 0.5204, 0.9022], ["O", 0.1817, 0.3923, 0.9512], ["Ge", 0.9022, 0.8449, 0.6052], ["O", 0.4002, 0.9815, 0.8816], ["Ge", 0.9308, 0.6919, 0.8341], ["O", 0.735, 0.2277, 0.9169], ["Ge", 0.2963, 0.4314, 0.5068], ["Ge", 0.1609, 0.1487, 0.7408], ["O", 0.4498, 0.0082, 0.7147], ["O", 0.1774, 0.4487, 0.6633], ["O", 0.0296, 0.1737, 0.5535], ["O", 0.1157, 0.4783, 0.8781], ["O", 0.2982, 0.9245, 0.9491], ["O", 0.3798, 0.1252, 0.9604], ["O", 0.1093, 0.4302, 0.7991], ["Ge", 0.0679, 0.6067, 0.5016], ["O", 0.7686, 0.0111, 0.5167], ["O", 0.9594, 0.3515, 0.6756], ["O", 0.3802, 0.0505, 0.6312], ["O", 0.8476, 0.5726, 0.6858], ["O", 0.2249, 0.6315, 0.8189], ["Ge", 0.4003, 0.3418, 0.868], ["O", 0.8397, 0.8165, 0.5598], ["O", 0.824, 0.7997, 0.6461], ["O", 0.6685, 0.677, 0.8006], ["Ge", 0.6307, 0.7168, 0.5031], ["O", 0.9558, 0.5429, 0.4756], ["O", 0.4069, 0.9707, 0.801], ["O", 0.9261, 0.1989, 0.7726], ["O", 0.5019, 0.6635, 0.9318], ["O", 0.6318, 0.1731, 0.4745], ["O", 0.9695, 0.1626, 0.9128], ["Ge", 0.4821, 0.1838, 0.488], ["Ge", 0.6694, 0.1177, 0.9416], ["O", 0.3185, 0.4148, 0.8339], ["O", 0.6615, 0.6256, 0.6367], ["O", 0.608, 0.0613, 0.8351], ["Ge", 0.6749, 0.1798, 0.7257], ["O", 0.1361, 0.6935, 0.6803], ["O", 0.1244, 0.8596, 0.8075], ["O", 0.9007, 0.328, 0.9678], ["O", 0.805, 0.443, 0.5303], ["Ge", 0.9153, 0.0852, 0.7388], ["O", 0.3763, 0.4723, 0.5479], ["Ge", 0.6638, 0.6529, 0.9278], ["O", 0.3133, 0.2574, 0.8984], ["Ge", 0.8663, 0.8963, 0.5156], ["Ge", 0.0733, 0.5368, 0.5835], ["O", 0.9123, 0.9252, 0.8975], ["O", 0.1627, 0.2888, 0.7212], ["O", 0.0846, 0.3885, 0.5784], ["O", 0.2553, 0.808, 0.877], ["Ge", 0.3767, 0.0886, 0.6803], ["O", 0.5045, 0.8506, 0.6205], ["Ge", 0.1174, 0.0617, 0.6552], ["O", 0.4431, 0.6447, 0.8486], ["O", 0.3711, 0.3408, 0.9814], ["O", 0.4914, 0.2633, 0.839], ["O", 0.8458, 0.3984, 0.4403], ["O", 0.5022, 0.2545, 0.6124], ["O", 0.3574, 0.8466, 0.467], ["O", 0.9802, 0.6424, 0.7891], ["O", 0.5724, 0.1699, 0.7633], ["O", 0.3394, 0.8083, 0.7447], ["O", 0.7645, 0.0045, 0.9515], ["Ge", 0.0006, 0.0398, 0.8866], ["O", 0.1271, 0.1165, 0.4622], ["O", 0.3423, 0.4913, 0.4636], ["Ge", 0.1696, 0.7536, 0.84], ["O", 0.117, 0.2086, 0.6419], ["O", 0.5547, 0.0882, 0.914], ["O", 0.0065, 0.6222, 0.5477], ["O", 0.6995, 0.2173, 0.556], ["O", 0.1719, 0.1771, 0.9736], ["O", 0.0467, 0.7137, 0.8654], ["O", 0.1621, 0.6015, 0.9753], ["O", 0.2798, 0.5716, 0.7285], ["O", 0.8355, 0.2361, 0.4869], ["O", 0.3286, 0.7055, 0.5288], ["O", 0.1158, 0.7103, 0.4704], ["O", 0.4688, 0.2309, 0.5359], ["O", 0.0848, 0.9213, 0.671], ["Ge", 0.1055, 0.3206, 0.6754], ["Ge", 0.6502, 0.4807, 0.6261], ["Ge", 0.1939, 0.4921, 0.8349], ["O", 0.7411, 0.7783, 0.9171], ["Ge", 0.7398, 0.1523, 0.5124], ["Ge", 0.4964, 0.9647, 0.8428], ["O", 0.8769, 0.4379, 0.7841], ["O", 0.7741, 0.0692, 0.7252], ["O", 0.5139, 0.9112, 0.9632], ["O", 0.5927, 0.4181, 0.4932], ["Ge", 0.822, 0.3044, 0.7786], ["O", 0.6255, 0.1849, 0.6781], ["Ge", 0.5995, 0.1947, 0.8138], ["O", 0.8911, 0.3799, 0.8867], ["O", 0.3593, 0.929, 0.556], ["O", 0.5023, 0.6289, 0.7511], ["Ge", 0.8831, 0.3928, 0.4909]]}, "structure_after_r2scan": {"lattice_angstrom": [[11.81, 0.0, 0.0], [0.0, 11.81, 0.0], [0.0, 0.0, 34.156]], "sites_fractional": [["In", 0.0152, 0.988, 0.4373], ["In", 0.2366, 0.1948, 0.4446], ["In", 0.9785, 0.492, 0.4167], ["In", 0.2796, 0.6808, 0.4529], ["In", 0.4474, 0.9679, 0.434], ["In", 0.7437, 0.2445, 0.4244], ["In", 0.5113, 0.4931, 0.4453], ["In", 0.7738, 0.7747, 0.4319], ["P", 0.1344, 0.3644, 0.3942], ["P", 0.3599, 0.115, 0.3871], ["P", 0.132, 0.8623, 0.3909], ["P", 0.3759, 0.6268, 0.3879], ["P", 0.6044, 0.3737, 0.3894], ["P", 0.8787, 0.1113, 0.3898], ["P", 0.6179, 0.8819, 0.3946], ["P", 0.8628, 0.6382, 0.3833], ["In", 0.0023, 0.2478, 0.3483], ["In", 0.2392, 0.9893, 0.345], ["In", 0.0058, 0.755, 0.3452], ["In", 0.2487, 0.4963, 0.3481], ["In", 0.4888, 0.2413, 0.3461], ["In", 0.7459, 0.9985, 0.3467], ["In", 0.5028, 0.7522, 0.3475], ["In", 0.7391, 0.4941, 0.3462], ["P", 0.125, 0.125, 0.3025], ["P", 0.375, 0.375, 0.3025], ["P", 0.125, 0.625, 0.3025], ["P", 0.375, 0.875, 0.3025], ["P", 0.625, 0.125, 0.3025], ["P", 0.875, 0.375, 0.3025], ["P", 0.625, 0.625, 0.3025], ["P", 0.875, 0.875, 0.3025], ["In", 0.0, 0.0, 0.2593], ["In", 0.25, 0.25, 0.2593], ["In", 0.0, 0.5, 0.2593], ["In", 0.25, 0.75, 0.2593], ["In", 0.5, 0.0, 0.2593], ["In", 0.75, 0.25, 0.2593], ["In", 0.5, 0.5, 0.2593], ["In", 0.75, 0.75, 0.2593], ["P", 0.125, 0.375, 0.2161], ["P", 0.375, 0.125, 0.2161], ["P", 0.125, 0.875, 0.2161], ["P", 0.375, 0.625, 0.2161], ["P", 0.625, 0.375, 0.2161], ["P", 0.875, 0.125, 0.2161], ["P", 0.625, 0.875, 0.2161], ["P", 0.875, 0.625, 0.2161], ["In", 0.0, 0.25, 0.1729], ["In", 0.25, 0.0, 0.1729], ["In", 0.0, 0.75, 0.1729], ["In", 0.25, 0.5, 0.1729], ["In", 0.5, 0.25, 0.1729], ["In", 0.75, 0.0, 0.1729], ["In", 0.5, 0.75, 0.1729], ["In", 0.75, 0.5, 0.1729], ["P", 0.125, 0.125, 0.1297], ["P", 0.375, 0.375, 0.1297], ["P", 0.125, 0.625, 0.1297], ["P", 0.375, 0.875, 0.1297], ["P", 0.625, 0.125, 0.1297], ["P", 0.875, 0.375, 0.1297], ["P", 0.625, 0.625, 0.1297], ["P", 0.875, 0.875, 0.1297], ["In", 0.0073, 0.994, 0.0853], ["In", 0.2529, 0.2459, 0.0892], ["In", 0.9994, 0.5004, 0.0869], ["In", 0.2531, 0.7507, 0.0834], ["In", 0.5091, 0.9898, 0.0883], ["In", 0.754, 0.2499, 0.0832], ["In", 0.5048, 0.5017, 0.0837], ["In", 0.759, 0.7411, 0.0845], ["P", 0.1309, 0.3743, 0.0486], ["P", 0.3753, 0.1144, 0.0506], ["P", 0.132, 0.8776, 0.0388], ["P", 0.3845, 0.6303, 0.0385], ["P", 0.6281, 0.3772, 0.0387], ["P", 0.8961, 0.131, 0.0421], ["P", 0.624, 0.8623, 0.0448], ["P", 0.8933, 0.6246, 0.0391], ["In", 0.0279, 0.2639, 0.9967], ["In", 0.2485, 0.0277, 0.9978], ["In", 0.032, 0.7343, 0.9903], ["In", 0.2609, 0.4835, 0.0033], ["In", 0.4896, 0.2334, 0.0047], ["In", 0.7623, 0.9903, 0.0126], ["In", 0.5023, 0.7563, 0.9896], ["In", 0.7542, 0.5125, 0.9974], ["O", 0.7593, 0.5293, 0.9339], ["Ge", 0.5678, 0.6942, 0.8419], ["O", 0.0025, 0.3327, 0.495], ["O", 0.1912, 0.5817, 0.5917], ["O", 0.5331, 0.8176, 0.5215], ["Ge", 0.8655, 0.2708, 0.9201], ["O", 0.3783, 0.0769, 0.476], ["Ge", 0.5451, 0.1759, 0.5751], ["Ge", 0.5965, 0.7146, 0.7528], ["Ge", 0.9688, 0.9193, 0.8069], ["Ge", 0.8275, 0.8728, 0.9356], ["Ge", 0.1379, 0.551, 0.6981], ["O", 0.6518, 0.6548, 0.9804], ["Ge", 0.7383, 0.6772, 0.668], ["Ge", 0.1827, 0.8832, 0.9144], ["O", 0.0199, 0.507, 0.7246], ["O", 0.7274, 0.3037, 0.7337], ["O", 0.6331, 0.6089, 0.5401], ["O", 0.8763, 0.8464, 0.9829], ["Ge", 0.3857, 0.8253, 0.5202], ["O", 0.5605, 0.8391, 0.8502], ["Ge", 0.0783, 0.2836, 0.5351], ["Ge", 0.989, 0.4992, 0.7741], ["O", 0.9606, 0.5389, 0.6196], ["O", 0.2136, 0.2803, 0.5108], ["O", 0.546, 0.0293, 0.5815], ["O", 0.1199, 0.0134, 0.6055], ["Ge", 0.357, 0.6679, 0.7236], ["O", 0.7483, 0.774, 0.4917], ["Ge", 0.3761, 0.7322, 0.6313], ["Ge", 0.8764, 0.4602, 0.6519], ["O", 0.1304, 0.0112, 0.895], ["O", 0.5876, 0.4246, 0.5791], ["O", 0.7567, 0.4029, 0.6297], ["O", 0.3981, 0.6619, 0.6745], ["O", 0.8427, 0.5876, 0.8588], ["O", 0.4098, 0.64, 0.593], ["Ge", 0.4279, 0.9566, 0.5991], ["O", 0.8988, 0.8794, 0.4629], ["O", 0.6356, 0.1412, 0.9896], ["O", 0.5548, 0.8561, 0.7568], ["O", 0.0101, 0.775, 0.6071], ["O", 0.8931, 0.9908, 0.6041], ["O", 0.9672, 0.0453, 0.8347], ["O", 0.9856, 0.5626, 0.9332], ["O", 0.2084, 0.0664, 0.6932], ["O", 0.1713, 0.5014, 0.5119], ["Ge", 0.4288, 0.0033, 0.9302], ["Ge", 0.0083, 0.0284, 0.5722], ["O", 0.0798, 0.8174, 0.9409], ["Ge", 0.3094, 0.585, 0.5609], ["O", 0.3831, 0.3053, 0.4678], ["Ge", 0.2735, 0.2622, 0.9478], ["Ge", 0.4129, 0.5837, 0.8968], ["Ge", 0.1376, 0.5261, 0.9277], ["O", 0.9871, 0.9434, 0.5301], ["O", 0.2755, 0.5861, 0.9144], ["O", 0.7157, 0.2582, 0.8159], ["O", 0.5324, 0.4214, 0.6622], ["O", 0.6355, 0.6121, 0.8771], ["Ge", 0.6468, 0.4621, 0.5341], ["O", 0.9997, 0.1054, 0.7023], ["Ge", 0.4988, 0.2784, 0.6617], ["O", 0.2474, 0.8055, 0.6268], ["Ge", 0.4185, 0.9103, 0.7527], ["O", 0.3746, 0.232, 0.6845], ["O", 0.6875, 0.7202, 0.7133], ["Ge", 0.1083, 0.7945, 0.645], ["O", 0.5843, 0.6529, 0.4579], ["O", 0.459, 0.4405, 0.8972], ["O", 0.8625, 0.8226, 0.8213], ["O", 0.9361, 0.9521, 0.7588], ["Ge", 0.8804, 0.516, 0.9012], ["O", 0.1685, 0.3878, 0.9511], ["Ge", 0.8755, 0.8404, 0.6047], ["O", 0.3871, 0.9812, 0.8804], ["Ge", 0.9165, 0.6898, 0.8336], ["O", 0.7265, 0.225, 0.9152], ["Ge", 0.2938, 0.4109, 0.5007], ["Ge", 0.1342, 0.1443, 0.7415], ["O", 0.4298, 0.0102, 0.7148], ["O", 0.155, 0.4427, 0.6631], ["O", 0.0079, 0.1648, 0.5523], ["O", 0.1073, 0.4815, 0.8781], ["O", 0.2891, 0.9296, 0.9474], ["O", 0.3762, 0.129, 0.9585], ["O", 0.0965, 0.4299, 0.7992], ["Ge", 0.0579, 0.5903, 0.4989], ["O", 0.7528, 0.0029, 0.5109], ["O", 0.938, 0.3434, 0.6735], ["O", 0.3554, 0.0453, 0.6315], ["O", 0.8306, 0.5698, 0.6826], ["O", 0.2104, 0.6334, 0.8177], ["Ge", 0.3882, 0.3428, 0.8671], ["O", 0.8157, 0.8111, 0.5589], ["O", 0.7934, 0.7972, 0.6447], ["O", 0.6461, 0.6703, 0.7987], ["Ge", 0.6199, 0.7086, 0.5039], ["O", 0.9389, 0.5329, 0.4751], ["O", 0.3861, 0.9584, 0.7998], ["O", 0.9093, 0.1922, 0.7692], ["O", 0.4957, 0.6602, 0.932], ["O", 0.5994, 0.1525, 0.4751], ["O", 0.9607, 0.1591, 0.9131], ["Ge", 0.46, 0.1924, 0.4904], ["Ge", 0.6612, 0.1145, 0.9399], ["O", 0.3077, 0.4177, 0.8331], ["O", 0.6384, 0.618, 0.6352], ["O", 0.5893, 0.0555, 0.8316], ["Ge", 0.654, 0.1769, 0.7252], ["O", 0.1108, 0.6828, 0.6781], ["O", 0.1064, 0.8598, 0.8068], ["O", 0.8907, 0.3274, 0.9668], ["O", 0.7932, 0.4315, 0.5295], ["Ge", 0.8918, 0.0764, 0.7368], ["O", 0.3659, 0.4577, 0.5432], ["Ge", 0.657, 0.6497, 0.9269], ["O", 0.3019, 0.2583, 0.8972], ["Ge", 0.85, 0.8873, 0.5149], ["Ge", 0.0569, 0.5239, 0.582], ["O", 0.9049, 0.9211, 0.8964], ["O", 0.1352, 0.2835, 0.7217], ["O", 0.0698, 0.3775, 0.5745], ["O", 0.2438, 0.8056, 0.8759], ["Ge", 0.3508, 0.085, 0.6806], ["O", 0.4764, 0.8404, 0.6253], ["Ge", 0.091, 0.0549, 0.6568], ["O", 0.4285, 0.6424, 0.8495], ["O", 0.3639, 0.3427, 0.9803], ["O", 0.4775, 0.2645, 0.8374], ["O", 0.8386, 0.3907, 0.4369], ["O", 0.4845, 0.2468, 0.6128], ["O", 0.3561, 0.8426, 0.4691], ["O", 0.9643, 0.6383, 0.7886], ["O", 0.5511, 0.1714, 0.7623], ["O", 0.3201, 0.8065, 0.7378], ["O", 0.7577, 0.0025, 0.95], ["Ge", 0.9892, 0.0381, 0.8853], ["O", 0.1049, 0.1066, 0.464], ["O", 0.3411, 0.5111, 0.4638], ["Ge", 0.1548, 0.7545, 0.8395], ["O", 0.1016, 0.2015, 0.6421], ["O", 0.5485, 0.0835, 0.9114], ["O", 0.0019, 0.6139, 0.5452], ["O", 0.6797, 0.2037, 0.5552], ["O", 0.1673, 0.1749, 0.9727], ["O", 0.0319, 0.7144, 0.8647], ["O", 0.1501, 0.5985, 0.9761], ["O", 0.2512, 0.5685, 0.7306], ["O", 0.8043, 0.2323, 0.484], ["O", 0.3112, 0.6932, 0.5224], ["O", 0.1088, 0.6828, 0.4635], ["O", 0.4468, 0.2156, 0.5396], ["O", 0.0612, 0.9121, 0.6714], ["Ge", 0.0839, 0.3139, 0.6749], ["Ge", 0.6267, 0.4727, 0.6258], ["Ge", 0.1824, 0.494, 0.8344], ["O", 0.736, 0.7741, 0.9161], ["Ge", 0.7157, 0.1425, 0.5105], ["Ge", 0.4791, 0.9596, 0.841], ["O", 0.8624, 0.4298, 0.7845], ["O", 0.7503, 0.0632, 0.7234], ["O", 0.5045, 0.9121, 0.962], ["O", 0.5836, 0.4054, 0.4927], ["Ge", 0.8063, 0.2978, 0.7773], ["O", 0.6008, 0.1823, 0.6782], ["Ge", 0.5827, 0.1916, 0.8127], ["O", 0.8855, 0.3756, 0.8854], ["O", 0.3456, 0.9185, 0.5571], ["O", 0.4786, 0.6249, 0.7481], ["Ge", 0.867, 0.3856, 0.4884]]}, "definitions": "The barrier for holes is the channel's valence edge less the insulator's, and that for electrons is the insulator's conduction edge less the channel's. By our own rule, the glass's valence edge passes over one filled level for every 20 anions, which in oxides usually puts it 0.2 to 0.7 eV under the highest, and with nitrogen can put it further. Its conduction edge passes over up to as many empty levels that are spread over fewer than ten atoms.", "run_times": ["r²SCAN and HSE06 on the channel's crystal in our DFT code (8 atoms): 28 s on 16 vCPUs (AMD EPYC).", "melt, quench and vibrations of the glass with PET-MAD, 6 runs (114 atoms): 2,234 to 2,953 s each on 4 vCPUs (AMD EPYC).", "r²SCAN relaxation of the glass in our DFT code, 6 runs (114 atoms): 148 to 634 s each on 16 vCPUs (AMD EPYC, Intel Xeon).", "levels of the glass in our DFT code, once with HSE06 and twice with dielectric-dependent PBE0, 6 runs (114 atoms): 408 to 4,064 s each on 16 vCPUs (AMD EPYC, Intel Xeon).", "melt and quench of the insulator on the channel with PET-MAD, 10 runs (259 atoms): 1,018 to 1,522 s each on 16 vCPUs (AMD EPYC, Intel Xeon).", "r²SCAN relaxation of the stack in our DFT code, 10 runs (259 atoms): 224 to 1,243 s each on 16 vCPUs (AMD EPYC, Intel Xeon)."]}